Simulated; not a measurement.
{"formula": "Ba3Pd3Pt", "space_group": "C2/m", "property": "relaxed structure and formation energy", "method": {"name": "r²SCAN", "program": "our DFT code", "known_error": "On alloys and other crystals with few anions or none in our tests, it missed measured formation enthalpies by 0.05 eV per atom and volumes by 1.5% on average. Its competing phases and elements may have used any of our builds. Put on one zero, their energies agreed within 0.13 meV per atom in nine of ten, but about one magnetic run in fifty ended in another state."}, "notes": ["A learned potential took the relaxation's first steps, and DFT finished it. No distortion of lower symmetry was looked for, except any that an order of spins or orbitals brings, so the crystal may be unstable against one.", "The values with spin–orbit coupling rest on a further run, with no atom moved. All the others leave it out. In our tests on six compounds, our DFT code and VASP differed by 0.01 eV per atom on average in the coupling's effect on the formation energy.", "The hull is built from a list of measured and predicted phases of these elements, in the same method. Most of those were relaxed by a learned potential and then loosely by DFT, which in a few left the potential's cell as it was.", "In our tests the cohesive energies of 22 transition metals missed by 0.4 eV per atom on average, and a compound carries its elements' errors in proportion.", "The states at the Fermi level are averaged over about 0.1 eV.", "A label such as Ba1 counts that element's sites, in the structure's order.", "The formation energy is relative to bcc Ba, fcc Pd (ferromagnetic in r²SCAN, unlike the real metal; the moments lower that metal by about 10 meV per Pd atom) and fcc Pt.", "Our list of phases has no other structure of this formula, so none was compared."], "structure": {"cell": {"a": 11.507, "b": 4.496, "c": 15.422, "beta": 97.4}, "sites": [["Ba", "4i", 0.0761, 0, 0.1145], ["Ba", "4i", 0.125, 0, 0.4238], ["Ba", "4i", 0.1804, 0, 0.7351], ["Pd", "4i", 0.2208, 0, 0.9585], ["Pd", "4i", 0.4183, 0, 0.4238], ["Pd", "4i", 0.476, 0, 0.7303], ["Pt", "4i", 0.3697, 0, 0.1179]], "relaxed_in": "r²SCAN", "before_relaxation": {"source": "a calculated one from the Alexandria database", "space_group": "C2/m", "cell": {"a": 11.637, "b": 4.548, "c": 15.558, "beta": 97.58}, "sites": [["Ba", "4i", 0.0757, 0, 0.1156], ["Ba", "4i", 0.1254, 0, 0.4238], ["Ba", "4i", 0.1812, 0, 0.7343], ["Pd", "4i", 0.2217, 0, 0.9577], ["Pd", "4i", 0.4183, 0, 0.4237], ["Pd", "4i", 0.4763, 0, 0.7307], ["Pt", "4i", 0.3683, 0, 0.118]]}}, "values": {"formation_energy_eV_per_atom": -0.603, "energy_above_hull_meV_per_atom": 100, "cohesive_energy_eV_per_atom": 4.04, "band_gap_eV": 0.0, "states_at_fermi_level_per_eV_per_atom": 0.37, "unenhanced_sommerfeld_coefficient_mJ_per_K2_per_mol_of_atoms": 0.88, "density_g_per_cm3": 7.78, "volume_Å3_per_atom": 28.26, "magnetic_order": "none", "formation_energy_with_spin_orbit_eV_per_atom": -0.586, "band_gap_with_spin_orbit_eV": 0.0, "states_at_fermi_level_with_spin_orbit_per_eV_per_atom": 0.41, "dimensions_of_bonding": 3, "is_polar": false, "nearest_neighbours_Å": {"Pd–Pd": 2.63, "Pd–Pt": 2.69, "Ba–Pd": 3.1}, "neighbours": {"Ba1": "6 Pd at 3.10 to 3.53 Å, 3 Pt (2 at 3.27 and 1 at 3.37 Å) and 4 Ba (1 at 3.74, 1 at 3.98 and 2 at 4.08 Å)", "Ba2": "7 Pd at 3.27 to 3.38 Å and 6 Ba at 3.94 to 4.18 Å", "Ba3": "6 Pd (2 at 3.25, 3 at 3.41 and 1 at 3.42 Å), 2 Pt at 3.30 Å and 6 Ba at 3.98 to 4.18 Å", "Pd1": "2 Pd at 2.63 Å, 3 Pt (2 at 2.69 and 1 at 2.81 Å) and 5 Ba at 3.10 to 3.53 Å", "Pd2": "2 Pd at 2.80 and 2.81 Å (113° apart) and 7 Ba at 3.27 to 3.41 Å", "Pd3": "1 Pt at 2.75 Å, 1 Pd at 2.80 Å (Pt–Pd–Pd 115°) and 7 Ba at 3.25 to 3.41 Å", "Pt": "4 Pd (2 at 2.69, 1 at 2.75 and 1 at 2.81 Å) and 5 Ba (2 at 3.27, 2 at 3.30 and 1 at 3.37 Å)"}, "lowest_mixture_of_other_formulas": [{"formula": "Ba2Pd3", "space_group": "Cmce", "share_of_atoms": 0.714, "formation_energy_eV_per_atom": -0.626, "structure_is_from": "OQMD"}, {"formula": "BaPt", "space_group": "P6_3/mmc", "share_of_atoms": 0.286, "formation_energy_eV_per_atom": -0.893, "structure_is_from": "the Materials Project"}], "energy_above_that_mixture_meV_per_atom": 100}, "notes_on_the_results": {"notes": ["No lower state came from starting with parallel spins."]}, "run_times": {"relaxation_and_ground_state": ["The learned potential PET-MAD, first guess at the structure, which DFT may not use (14 atoms): 16 s on 4 vCPUs (AMD EPYC).", "Our DFT code, r²SCAN single point, 2 runs (14 atoms): 18 s (90 k-points, light settings) and 43 s (24 k-points, spin-polarised) on 4 vCPUs.", "Our DFT code, r²SCAN single point, 3 runs (14 atoms): from 17 s (288 k-points) to 30 s (90 k-points, spin-polarised, light settings) on 16 vCPUs (Intel Xeon), summing to 74 s.", "Our DFT code, r²SCAN relaxation (14 atoms, 120 k-points, 5 steps): 28 s on 16 vCPUs (Intel Xeon).", "Our DFT code, r²SCAN single point with band energies (14 atoms, 120 k-points, bands at 201 k-points): 34 s on 16 vCPUs (Intel Xeon).", "Our DFT code, r²SCAN single point with density of states (14 atoms, 54 k-points, 432-point k-mesh for the density of states): 24 s on 16 vCPUs (Intel Xeon).", "Our DFT code, r²SCAN+SOC single point with density of states (14 atoms, 54 k-points, 432-point k-mesh for the density of states): 92 s on 16 vCPUs (Intel Xeon).", "Together these used 72 vCPU-minutes."]}}